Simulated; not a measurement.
{"formula": "CuScS2", "space_group": "R3m", "property": "spin–orbit splittings at the band edges", "method": {"name": "r²SCAN with spin–orbit coupling", "program": "dft", "known_error": "In our tests on 11 semiconductors with no atom heavier than tellurium, r²SCAN's split-off energies were typically 5% under the measured ones (in Carrier and Wei, arXiv:cond-mat/0403409), while its gaps are usually too narrow, and its spin splittings have had only one test against measurement (Sakano et al., arXiv:1205.3005)."}, "notes": ["The bands, and so the gap, were made self-consistent with spin–orbit coupling, with no atom moved.", "Coordinates of k are in the reciprocal axes of the conventional cell.", "The remaining notes are on the crystal's structure and ground state.", "r²SCAN puts Cu's and Ag's filled d levels too high, so such a compound's gap is typically 0.6 to 1.1 eV too narrow, and can close."], "caution": "The crystal's structure or ground state is in some doubt; see the notes after the results.", "values": {"r²SCAN_gap_without_the_coupling_eV": 0.82, "r²SCAN_gap_with_the_coupling_eV": 0.82, "valence_top_at": "near k = (0, 0, 0.03)", "conduction_bottom_at": "near k = (0, 0.49, 1.06)", "valence_spin_splitting_meV": 1, "conduction_spin_splitting_meV": 0, "conduction_spin_splitting_coefficient_α_eV_Å": "under 0.05"}, "measured": ["Measured on ScCuS2 (P3m1): band gap 2.05 eV (powder, diffuse reflection spectroscopy)."], "structure": {"cell": {"a": 3.695, "c": 18.802}, "sites": [["Cu", "3a", 0, 0, 0], ["Sc", "3a", 0, 0, 0.1436], ["S", "3a", 0, 0, 0.3897], ["S", "3a", 0, 0, 0.8816]], "relaxed_in": "r²SCAN", "starting_structure": "a calculated one from the Open Quantum Materials Database"}, "ground_state": {"method": "r²SCAN", "program": "dft", "energy_above_hull_meV_per_atom": 32, "magnetic_order": "none"}, "notes_on_the_results": {"notes": ["Without the coupling, neither edge is a threefold level that lies clear of the other bands, so no split-off energy is given.", "Spins at the valence edge: the band's two branches lie 1.5 meV apart. The edge lies 0.011 Å⁻¹ from Γ, where time reversal makes them meet, and under 1 meV higher than the band there. At Γ the level is fourfold, or nearly, so no one linear coefficient describes it. In the directions that were tried, a step of 0.004 Å⁻¹ parts the two levels nearest the gap as an α of up to 0.09 eV Å would, which doesn't count.", "Spins at the conduction edge: the band's two branches lie within 1 meV of each other. Near the zone-boundary point k = (0, 0.5, 1) they have no splitting that is linear in k, or one with a coefficient under 0.05 eV Å. The fit gives about 0.026, which is too small to be resolved here.", "The remaining notes are on the crystal's structure and ground state.", "The crystal lies 32 meV per atom above another structure of this formula, a measured one (COD 1527295) in space group P3m1."]}, "run_times": {"this_property": ["r²SCAN+SOC single point with band energies (4 atoms, 242 k-points, with a search for the band edges over many further k-points): 7 s on 16 vCPUs (AMD EPYC)."]}}